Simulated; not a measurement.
{"formula": "InNb6Te8", "space_group": "P-6", "property": "electric field gradients and quadrupole couplings", "method": {"name": "r²SCAN", "program": "dft", "known_error": "In our tests on 74 crystals, 83 quadrupole couplings of various elements lay typically 10% from the measured ones, and within 25% four times in five, though small ones can be far off."}, "notes": ["The gradients are for atoms at rest. Vzz is the tensor's principal value of largest size. A coupling is the size of eQVzz/h, for the isotope's tabulated quadrupole moment Q (Stone, IAEA, INDC(NDS)-0833, 2021). A site's number counts its element's sites in the structure's order.", "Spin–orbit coupling is left out, which can move the gradients at and beside In and Te. In our tests it moved some heavy elements' by next to nothing, and Bi's in Bi₂Se₃ by over half."], "caution": "Some of these results are doubtful; see the notes after them.", "structure": {"cell": {"a": 10.811, "c": 3.672}, "sites": [["In", "1a", 0, 0, 0], ["Nb", "3j", 0.4869, 0.0998, 0], ["Nb", "3k", 0.0997, 0.6102, 0.5], ["Te", "1c", "1/3", "2/3", 0], ["Te", "1f", "2/3", "1/3", 0.5], ["Te", "3j", 0.3383, 0.275, 0], ["Te", "3k", 0.0636, 0.3355, 0.5]], "relaxed_in": "r²SCAN", "starting_structure": "a calculated one from the Alexandria database"}, "values": {"sites": {"In": {"Vzz_1e21_V_per_m2": -6.05, "asymmetry": 0.0, "Vzz_axis": "along c (towards a neighbouring In)", "isotope": "115In", "quadrupole_coupling_size_MHz": 113, "highest_NQR_line_MHz": 18.8}, "Nb1": {"Vzz_1e21_V_per_m2": 2.91, "asymmetry": 0.88, "isotope": "93Nb", "quadrupole_coupling_size_MHz": 22.5, "highest_NQR_line_MHz": 3.51}, "Nb2": {"Vzz_1e21_V_per_m2": 2.84, "asymmetry": 0.93, "isotope": "93Nb", "quadrupole_coupling_size_MHz": 22.0, "highest_NQR_line_MHz": 3.39}, "Te1": {"Vzz_1e21_V_per_m2": 2.45, "asymmetry": 0.0}, "Te2": {"Vzz_1e21_V_per_m2": 2.12, "asymmetry": 0.0}, "Te3": {"Vzz_1e21_V_per_m2": -2.98, "asymmetry": 0.68}, "Te4": {"Vzz_1e21_V_per_m2": 3.15, "asymmetry": 0.03}}}, "ground_state": {"method": "r²SCAN", "program": "dft", "energy_above_hull_meV_per_atom": 23, "magnetic_order": "none"}, "notes_on_the_results": {"notes": ["At In, a coarser mesh of k-points changes the gradient by 12%.", "By Löwdin's projections, In's p orbital along the axis of Vzz holds 0.49 electrons, and the two across it 0.37 each on average. These counts move charge from anions to cations, so they compare only between sites with like neighbours, and to about 0.03 electron. In our tests an imbalance of under 0.2 electron followed the gradient poorly.", "At Nb1, Nb2, Te1, Te2, Te3 and Te4, a coarser mesh of k-points may change the gradient by up to a quarter, or by 0.04 × 10²¹ V/m² where it is small.", "Where the asymmetry is near 1, Vzz's sign and axis say little."]}, "run_times": {"this_property": ["r²SCAN single point with electric field gradients, 2 runs (15 atoms): 17 s (350 k-points) and 25 s (612 k-points) on 16 vCPUs (AMD EPYC).", "r²SCAN single point (15 atoms, 350 k-points): 24 s on 16 vCPUs (AMD EPYC).", "Together these used 18 vCPU-minutes."]}}